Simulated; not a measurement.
{"formula": "Ba2Sr2Y2Cu6O13", "space_group": "Fmm2", "property": "altermagnetism and spin splitting", "method": {"name": "r²SCAN+U (U = 3 eV on Cu)", "program": "dft", "known_error": "Its classing of a given order agreed with a second analysis for all 137 antiferromagnets in our tests, and r²SCAN overstated the largest splitting by 40% in the one metal that we set against photoemission (Yang et al., arXiv:2405.12575)."}, "notes": ["These values belong to the calculated collinear order, which may well not be the real one, and another order would have others.", "The remaining notes are on the crystal's structure and ground state.", "In our tests on ten oxides and oxychlorides of divalent Cu, the gap in r²SCAN with a U missed measured ones by 0.4 eV on average, and was from 1.0 too narrow to 0.4 too wide.", "r²SCAN+U can choose the wrong magnetic order, or give one to a crystal that really has none."], "caution": "Some of these results are doubtful; see the notes after them.", "structure": {"cell": {"a": 7.6, "b": 7.775, "c": 23.211}, "sites": [["Ba", "8d", 0.2432, 0, 0], ["Sr", "8d", 0.2447, 0, 0.1943], ["Y", "8d", 0.2498, 0, 0.8434], ["Cu", "8c", 0, 0.2397, 0.0988], ["Cu", "8c", 0, 0.2481, 0.7716], ["Cu", "8c", 0, 0.2489, 0.4138], ["O", "4a", 0, 0, 0.1096], ["O", "4a", 0, 0, 0.2781], ["O", "4a", 0, 0, 0.404], ["O", "4a", 0, 0, 0.7844], ["O", "4a", 0, 0, 0.9074], ["O", "8b", 0.25, 0.25, 0.2815], ["O", "8b", 0.25, 0.25, 0.4047], ["O", "8c", 0, 0.211, 0.6749], ["O", "8c", 0, 0.2329, 0.5208]], "relaxed_in": "r²SCAN+U (U = 3 eV on Cu)", "starting_structure": "a calculated one from the Materials Project"}, "values": {"is_altermagnet": true, "largest_spin_moment_within_a_sphere_μB": 0.6, "wave_type": "d", "mean_splitting_in_the_top_1_eV_of_filled_states_eV": 0.007, "mean_splitting_in_the_bottom_1_eV_of_empty_states_eV": 0.0, "largest_splitting_in_those_filled_states_eV": 0.069, "is_clearly_below_other_sorts_of_order": false, "best_other_order_less_best_altermagnet_meV_per_magnetic_atom": 0.3}, "ground_state": {"method": "r²SCAN+U", "program": "dft", "energy_above_hull_meV_per_atom": 36, "magnetic_order": "antiferromagnetic"}, "notes_on_the_results": {"notes": ["In the calculated order, spins are opposed in all of the Cu2–Cu3 pairs at 3.30 Å and in all of the Cu1–Cu1 pairs at 3.73 Å. An element's sites are numbered as they come in the structure. The real crystal's pattern can be another.", "It is an altermagnet, of d-wave type. No translation or inversion takes one spin's atoms to the other's, but a twofold rotation does. So the two spins' bands are split, with a sign that changes across two surfaces through Γ. Of the orders that were searched, the best that isn't an altermagnet lies within 0.5 meV per Cu of it, which is too close to rank. That compares the best order of each sort on the structure and k-points of the search's rougher runs, and so leaves out what each gains by relaxing. An order that alternates from cell to cell is no altermagnet. For each of the 4 distinct ways to double the cell, the one that is most like this order was also run, with no atom moved from this order's own relaxed structure. The lowest of those, which alternates across the (001) planes, lies within 0.5 meV per Cu of it, which is too close to rank. The energy that is given for the best other order counts the lowest of the doubled cells too.", "The splittings leave out spin–orbit coupling, and are between each band and the same band of the other spin at its k-point. A mean splitting is over a mesh of 251 k-points that is skewed to keep off the planes where symmetry allows no splitting. The largest splitting found in the top 1 eV of the filled states is 0.069 eV, between −0.76 and −0.69 eV from the valence top, at the zone-boundary point k = (0.5, 0.5, 0.5). Bands are paired in order of energy, which understates a splitting where they cross. Here k is in the reciprocal axes of the conventional cell."]}, "run_times": {"this_property": ["r²SCAN+U single point with band energies (25 atoms, 135 k-points, bands at 125 k-points, spin-polarised): 2.2 min on 16 vCPUs (AMD EPYC).", "r²SCAN+U single point, 5 runs (spin-polarised): from 34 s (25 atoms, 72 k-points) to 1.8 min (50 atoms, 36 k-points) on 16 vCPUs (AMD EPYC), summing to 6.0 min.", "Together these used 2.2 vCPU-hours."]}}